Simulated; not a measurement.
{"formula": "Ta6MnFe", "space_group": "I4/mmm", "property": "magnetic ground state among collinear orders", "method": {"name": "r²SCAN", "program": "dft", "known_error": "On metals of V to Ni other than oxides and halides in our tests, it told rightly whether a magnet has a net moment or is an antiferromagnet in 82 of 96, made strong magnets' net moments 14% too large on average, and gave moments to 13 of 22 that have no magnetic order. Its competing phases and elements may have used any of our builds. Put on one zero, their energies agreed within 0.13 meV per atom in nine of ten, but about one magnetic run in fifty ended in another state."}, "notes": ["The moments are spins alone, and a site's is that within a sphere whose radius is about 0.4 of its atom's shortest bond.", "A label such as Ta2 counts that element's sites, in the structure's order.", "The values with spin–orbit coupling rest on a further run, with no atom moved and the spins started along c. All the others leave it out.", "r²SCAN puts the magnetic metals Cr, Fe and Co too low in energy beside many of their compounds, so one that has been made can seem unstable, most of all where that element is among its competing phases.", "Plain r²SCAN's moments in the antiferromagnetic metals that we tested were about right where the measured ones are large, but 1 to 2 μB too high where those are about 2 μB or less. Plain r²SCAN also gives moments, small or large, to many metals that have no magnetic order."], "caution": "Some of these results are doubtful; see the notes after them.", "structure": {"cell": {"a": 4.439, "c": 13.164}, "sites": [["Ta", "4e", 0, 0, 0.2498], ["Ta", "8g", 0, 0.5, 0.1144], ["Mn", "2a", 0, 0, 0], ["Fe", "2b", 0, 0, 0.5]], "relaxed_in": "r²SCAN", "starting_structure": "a calculated one from the Alexandria database"}, "values": {"magnetic_order": "antiferromagnetic", "kind_of_order_is_decided_in_this_method": false, "net_moment_μB_per_formula_unit": 0.0, "site_moments_μB": {"Ta2": [0.16, -0.16], "Mn": [0.52, -0.52], "Fe": [1.67, -1.67]}, "with_spin_orbit": {"sizes_of_spin_moments_μB": {"Ta": {"from": 0.01, "to": 0.16}, "Mn": 0.52, "Fe": 1.68}}, "without_it_on_the_same_k_points": {"sizes_of_spin_moments_μB": {"Ta": {"from": 0.01, "to": 0.16}, "Mn": 0.52, "Fe": 1.68}}, "list_of_orders": [{"order": "the ground state's order (spins opposed in none of the Fe–Fe pairs at 4.43 Å and all at 7.30 Å)", "energy_meV_per_magnetic_atom": -1.7}, {"order": "parallel spins", "energy_meV_per_magnetic_atom": 0}, {"order": "spins opposed in all of the Fe–Fe pairs at 4.43 Å and half at 7.30 Å", "energy_meV_per_magnetic_atom": 13.8}, {"order": "spins opposed in half of the Fe–Fe pairs at 4.43 Å and half at 7.30 Å", "energy_meV_per_magnetic_atom": 54}]}, "ground_state": {"method": "r²SCAN", "program": "dft", "energy_above_hull_meV_per_atom": 54}, "notes_on_the_results": {"notes": ["By their coarse meshes of k-points, the list's energies can be several meV off.", "The magnetic order is undecided, since the lowest states are too close to rank with confidence. One of them has a net moment of 0.7 μB per formula unit, and the values are for another. Spins are parallel out to 6.28 Å, and opposed in all of the Fe–Mn pairs at 6.58 Å and in none at 7.02 Å. The spins form alternating (001) layers, 6.6 Å apart.", "This is the lowest state found from 16 collinear starts. The list's distances and energies, per Mn or Fe atom, are from rougher runs with fewer k-points, on the structure relaxed from parallel spins. With the two compared states relaxed and with the full k-points, this state lies 0.5 meV per Mn or Fe atom below parallel spins. The list leaves out the state without moments, which lies at +84."]}}